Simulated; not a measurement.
{"formula": "EuMnO3", "space_group": "Pnma", "property": "relaxed structure and formation energy", "method": {"name": "r²SCAN+U (U = 1.7 eV on Mn)", "program": "dft", "known_error": "On oxides and halides with a U in our tests, it missed measured formation enthalpies by 0.03 eV per atom and volumes by 1% on average. Its competing phases and elements may have used any of our builds. Put on one zero, their energies agreed within 0.13 meV per atom in nine of ten, but about one magnetic run in fifty ended in another state."}, "notes": ["The hull is built from a list of measured and predicted phases of these elements, in the same method. Most of those were relaxed by a learned potential and then loosely by DFT, which in a few left the potential's cell as it was.", "The energies of the metals with a U, and of O₂, F₂ and Cl₂, each have a shift that is fitted to measured formation enthalpies.", "A label such as O1 counts that element's sites, in the structure's order.", "The formation energy is relative to distorted bcc Eu (antiferromagnetic in r²SCAN), Mn's fitted energy and O₂'s fitted energy.", "r²SCAN can make the volume of a compound of divalent Eu 5% too small. It also binds trivalent Eu too weakly, by about 0.6 eV for each Eu atom beyond its usual error, in our test against measurement.", "r²SCAN+U can choose the wrong magnetic order, or give one to a crystal that really has none."], "caution": "Some of these results are doubtful; see the notes after them.", "values": {"formation_energy_eV_per_atom": -2.725, "energy_above_hull_meV_per_atom": 0, "band_gap_eV": 0.0, "states_at_fermi_level_per_eV_per_atom": 0.91, "unenhanced_sommerfeld_coefficient_mJ_per_K2_per_mol_of_atoms": 2.14, "density_g_per_cm3": 7.44, "volume_Å3_per_atom": 11.38, "magnetic_order": "ferromagnetic", "kind_of_order_is_decided_in_this_method": true, "net_moment_μB_per_formula_unit": 10.0, "dimensions_of_bonding": 3, "is_polar": false, "nearest_neighbours_Å": {"Mn–O": 1.96, "Eu–O": 2.38}, "neighbours": {"Eu": "10 O (8 at 2.38 to 2.66 and 2 at 3.04 to 3.07 Å) [2 more O at 3.26 Å]", "Mn": "6 O (4 at 1.96 and 2 at 1.97 Å) [MnO₆ octahedron]", "O1": "2 Mn at 1.96 Å (157° apart) and 4 Eu (2 at 2.38 to 2.49 and 2 at 3.04 to 3.07 Å)", "O2": "2 Mn at 1.96 and 1.97 Å (156° apart) and 3 Eu (1 at 2.40, 1 at 2.65 and 1 at 2.66 Å)"}, "shortest_distances_of_other_pairs_Å": {"Eu–Mn": 3.18, "Eu–Eu": 3.8, "Mn–Mn": 3.84}, "lowest_mixture_of_other_formulas": [{"formula": "Eu3Mn2O7", "space_group": "Cmc2_1", "share_of_atoms": 0.6, "formation_energy_eV_per_atom": -2.836, "structure_is_by_analogy": true}, {"formula": "EuMn2O5", "space_group": "Pbam", "share_of_atoms": 0.4, "formation_energy_eV_per_atom": -2.438, "structure_is_from": "the Materials Project"}], "energy_above_that_mixture_meV_per_atom": -48}, "measured": ["Measured at an unlisted temperature: a = 5.866 Å, b = 7.448 Å and c = 5.340 Å (Mori et al., Materials Letters 54, 238, 2002; COD 1531803). The relaxed volume is 2.5% smaller. In the measured cell, the relaxed fractional coordinates put every atom within 0.24 Å of its measured place. One Eu atom's 8 nearest O in the measured crystal lie at a mean of 2.46 Å, and in the relaxed one the same atoms lie at a mean of 2.53 Å. Either the calculation or the measurement may be at fault, since published coordinates are often much less sure than the cell.", "The measured magnetic order of its Mn atoms is antiferromagnetic, in a canted A-type pattern, at 3 K, by neutron diffraction, on a powder (Deng et al., RSC Advances, 2017).", "The measured Néel temperature of its Mn atoms is about 51 K, by heat capacity and magnetisation, on a single crystal (quoted by Yang et al., RSC Advances, 2016).", "The measured bulk modulus is 170 GPa, at room temperature, by x-ray diffraction under pressure, on a powder (Mota et al., arXiv:1402.6987, 2014).", "The measured slope of the bulk modulus with pressure is 4.4, at room temperature, by x-ray diffraction under pressure, on a powder (Mota et al., arXiv:1402.6987, 2014).", "A real order can be non-collinear, or repeat over a longer distance than any of the few arrangements that are calculated.", "Measured: volume 11.67 Å³/atom (diffraction)."], "structure": {"cell": {"a": 5.463, "b": 7.689, "c": 5.417}, "sites": [["Eu", "4c", 0.037, 0.25, 0.4944], ["Mn", "4a", 0, 0, 0], ["O", "4c", 0.4858, 0.25, 0.5696], ["O", "8d", 0.2091, 0.5359, 0.71]], "relaxed_in": "r²SCAN+U (U = 1.7 eV on Mn)", "before_relaxation": {"source": "a measured one from the Crystallography Open Database", "space_group": "Pnma", "cell": {"a": 5.866, "b": 7.448, "c": 5.34}, "sites": [["Eu", "4c", 0.0759, 0.25, 0.4841], ["Mn", "4a", 0, 0, 0], ["O", "4c", 0.47, 0.25, 0.6], ["O", "8d", 0.1746, 0.5487, 0.7065]]}}, "notes_on_the_results": {"notes": ["DFT reaches this structure both by itself and after a learned potential has taken the relaxation's first steps. No distortion of lower symmetry was looked for, except any that an order of spins or orbitals brings, so the crystal may be unstable against one.", "The states at the Fermi level are averaged over about 0.1 eV. Its bands overlap so little that this average may be what gives it most of them, so they and the Sommerfeld coefficient are only rough.", "Its cell's a ends 7% shorter than in the measured structure from which it began, which is beyond the usual error.", "Through its 10 O, Eu shares faces with 2 Eu and 4 Mn, edges with 4 Eu and 4 Mn, and corners with 8 Eu. Through its 6 O, Mn shares faces with 4 Eu, edges with 4 Eu, and corners with 6 Mn (Mn–O–Mn 156 to 157°).", "Another structure of this formula, one built by analogy with a form of EuFeO₃, in space group Imma, lies 9 meV per atom above the crystal.", "The relaxed crystal is itself among the listed phases, one from the Materials Project, and the Materials Project or the COD lists a sample in its space group.", "Its Eu has a moment of about 6 μB, which marks it as trivalent, or nearly so. The real trivalent ion has no moment in its ground state, since its orbital moment, which is left out here, cancels its spin. r²SCAN+U also puts its one empty majority-spin 4f level at or just above the Fermi level, which closes any real gap or makes it far too narrow.", "Occupations of the d shells' natural orbitals, out of 1 for each spin, with U = 1.7 eV on Mn: Mn, majority 1.00, 0.99 × 2, 0.70, 0.67 and minority 0.22, 0.21, 0.09, 0.08 × 2.", "The electrons with a U may settle in several states, and this is the lowest that a search found in this cell.", "It has no gap, as the valence and conduction bands overlap, by at least 0.13 eV. r²SCAN puts europium's filled 4f states too high, which often closes a gap, and then makes its magnetic order unreliable. In that functional the crystal's electrons nearly fill whole bands, so the real one may well be a semiconductor."]}, "run_times": {"relaxation_and_ground_state": ["r²SCAN+U single point, 14 runs (20 atoms, spin-polarised): from 10 s (24 k-points, light settings) to 35 s (54 k-points) on 4 vCPUs (AMD EPYC), summing to 4.5 min.", "r²SCAN+U single point, 22 runs (spin-polarised): from 13 s (20 atoms, 108 k-points, light settings) to 88 s (20 atoms, 392 k-points) on 16 vCPUs (AMD EPYC), summing to 11 min.", "r²SCAN+U search for the lowest filling of the orbitals, 3 runs (20 atoms, 18 k-points, spin-polarised, light settings): 36 s to 3.0 min each on 4 vCPUs (AMD EPYC), summing to 5.7 min.", "r²SCAN+U relaxation, 7 runs (20 atoms, spin-polarised): from 16 s (72 k-points, 2 steps) to 2.8 min (200 k-points, 11 steps) on 16 vCPUs, summing to 7.8 min.", "r²SCAN+U single point with band energies, 2 runs (20 atoms, 392 k-points, spin-polarised): 26 s (bands at 4 k-points) and 70 s (bands at 172 k-points) on 16 vCPUs.", "Together these used 6.0 vCPU-hours."]}}